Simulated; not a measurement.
{"formula": "MgZr2S4", "space_group": "P2/m", "property": "band gap", "method": {"name": "HSE06, without phonons or spin–orbit coupling", "program": "dft", "known_error": "In our tests HSE06 closed several narrow gaps, of up to 0.3 eV, and an optical one of 0.75 eV. A zero can also be false where the real crystal has a lower symmetry."}, "notes": ["The calculation keeps the crystal's symmetry, so it could miss a gap that needs orbitals or charges to order, or atoms to pair."], "structure": {"cell": {"a": 6.182, "b": 3.611, "c": 6.333, "beta": 90.89}, "sites": [["Mg", "1a", 0, 0, 0], ["Zr", "1c", 0, 0, 0.5], ["Zr", "1h", 0.5, 0.5, 0.5], ["S", "2m", 0.3309, 0, 0.2567], ["S", "2n", 0.1686, 0.5, 0.7557]], "relaxed_in": "r²SCAN", "starting_structure": "a calculated one from the Alexandria database"}, "values": {"band_gap_eV": 0.0}, "ground_state": {"method": "r²SCAN", "program": "dft", "energy_above_hull_meV_per_atom": 74, "band_gap_eV": 0.0, "magnetic_order": "none"}, "run_times": {"this_property": ["HSE06 single point with band energies (7 atoms, 108 k-points, bands at 10 k-points): 20 s on 16 vCPUs (Intel Xeon)."]}}